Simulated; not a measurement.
{"step": "SiC* → C* + Si*", "face": "δ-Ni₂Si(100)", "about": "Part of a survey of atoms and small clusters of C, B, Si and P, some with N or O, which a precursor or co-reactant might leave in the thermal atomic layer deposition of Ni2Si on itself. The slab was cut from the crystal at rev-vdW-DF2's lattice (a = 5.016, b = 3.715, c = 7.040 Å), and is 6.9 Å thick, with its lowest 44% of atoms held and Ni outermost. In rev-vdW-DF2 it had the lowest surface energy, by only 1 to 3%, of 57 endings of 9 low-index faces that aren't polar, each in its smallest cell, at chemical potentials midway between those of the film's equilibria with its two neighbouring solids. In rev-vdW-DF2's tests of this slab with Cl, CO and an adatom, a finer k-mesh than the energies' moved an energy of adsorption by up to 0.007 eV (0.5%), a wider cell (where the site was the same) by 0.009 eV (0.7%), and more held layers by 0.07 eV (5.0%), where the percentages are of those energies' mean size. The film is taken to be this form of the crystal, though it may grow in another, or be amorphous.", "method": "Plane-wave PAW DFT in our DFT code. rev-vdW-DF2 made the structures and vibrations, from starts that learned potentials proposed, and r²SCAN+rVV10, optB88-vdW and RPBE are single points on those structures. optB88-vdW is close kin to rev-vdW-DF2, so their agreement shows little, and RPBE has no dispersion, so it binds large fragments too weakly. A star marks what is adsorbed. Each fragment is alone in its cell on a clean face, where a film that grows is crowded and rough. Energies are electronic, with no zero-point energy unless they say so. The slab is Ni48Si24, with its lowest 32 atoms held, in a cell of 1.05 nm² by 20 Å, with a dipole correction. Its k-mesh is 2×2 shifted for structures and 3×3 for energies, which are extrapolated from a Gaussian smearing of 0.2 eV. Each energy had a search for lower electronic states. rev-vdW-DF2's also tested for a magnet, and the other methods have spin only where it found one. Wavenumbers are with the slab held still, so by the reduced mass the stretch of a bond to one of its atoms is too low, by up to about half where that atom is much the lighter. Reactants and products are each at their lowest found, and apart, from runs that aren't among those timed here. Atoms count as bonded within 1.22 times the sum of their covalent radii plus 0.1 Å, and hollows of different stacking aren't told apart.", "search": "The learned potential PET-MAD began 18 scans and 40 guesses with the bonds half made, and refined the lowest, which it also tried at 24 other places. Another learned potential climbed from 32 copies of the lowest tops. DFT tried 1 of the lowest paths, and a lower one may exist. Moves between sites and conformers are taken to be faster than the step. One calculator jumped between all these structures, which is the likely cause of any warning on its trajectory's energy.", "known_errors": ["Against 15 barriers of small molecules on Ru, Rh, Ir and NiAl, derived from measurements (three are those of functionals that match molecular beams, one of them RPBE), the mean absolute error was 0.41 eV (46% of the mean size) in rev-vdW-DF2, 0.50 (55%) in r²SCAN+rVV10, 0.35 (39%) in optB88-vdW and 0.16 (18%) in RPBE. On average rev-vdW-DF2 put the 7 from the gas 0.56 eV (77%) too low, the 5 splittings on the surface 0.29 eV (31%) too low and the 3 recombinations 0.28 eV (22%) too high. In rev-vdW-DF2, 29 differences between them of over 0.2 eV (0.87 on average) were 58% off, and 86% had the right sign. So rev-vdW-DF2 missed our pass mark (0.2 eV and 25%, with differences under 50% off and 85% right in sign). RPBE met it. Trends between faces are barely tested. No measured case had a halogen, a precursor or a large ligand, or was on Mo or a silicide.", "No measured case had B, Si, P, a bare cluster or a C–C scission, and the error in an energy of formation grows with each atom.", "A random 162 steps were searched again on PET-MAD alone, about three times as hard and from another seed. In rev-vdW-DF2 its top was over 0.1 eV lower (about 14% of a typical barrier) in 24, and that much higher in 11. Only 10 of the lower ones were converged saddles that lead to the products, and those were at most 0.5 eV lower.", "As a test of the program alone, VASP made r²SCAN+rVV10 single points on the same structures for 1099 steps of smaller fragments without spin. Its barriers differed from our DFT code's by a mean 0.004 eV (0.6% of their mean size), and by at most 0.03."], "outcome": "The top is a saddle that was converged on DFT's forces, with a negative curvature along its mode. DFT relaxations from its two sides gave the structures before and after it. Those could stop at 0.05 eV/Å, so either may be a shelf and no true minimum.", "top_above_the_reactants_eV": {"rev-vdW-DF2": 0.33, "r²SCAN+rVV10": 0.3, "optB88-vdW": 0.37, "RPBE": 0.33, "range": "0.07 eV, 21% of their mean size (0.07 eV without RPBE)"}, "reaction_energy_eV": {"rev-vdW-DF2": -0.02, "r²SCAN+rVV10": -0.05, "optB88-vdW": -0.01, "RPBE": -0.15, "range": "0.14 eV, of values near zero (0.04 eV without RPBE)", "signs": "too near zero to tell"}, "rates": {"about": "By transition-state theory, at kT/h over the highest in free energy of the top and the two sides, with no tunnelling, diffusion or count of equivalent paths. Where two fragments meet, a constant is per site, and is to be multiplied by both coverages. The adsorbate's atoms vibrate harmonically on a rigid slab, with imaginary modes and those under 50 cm⁻¹ raised to that, which understates the entropy of what is loosely bound.", "°C": [200, 300, 400], "forward": {"rev-vdW-DF2_zero_point_change_to_the_top_eV": -0.01, "rev-vdW-DF2_prefactor_over_the_top_at_300_°C_per_s": "3.6e+12", "log10_rate_constant_per_s": {"rev-vdW-DF2": [9.2, 9.8, 10.2], "r²SCAN+rVV10": [9.5, 10.0, 10.4], "optB88-vdW": [8.7, 9.4, 9.9], "RPBE": [9.1, 9.8, 10.2], "range": [0.8, 0.6, 0.5], "range_without_RPBE": [0.8, 0.6, 0.5]}}, "backward": {"rev-vdW-DF2_zero_point_change_to_the_top_eV": -0.02, "rev-vdW-DF2_prefactor_over_the_top_at_300_°C_per_s": "5.1e+12", "log10_rate_constant_per_s": {"rev-vdW-DF2": [9.2, 9.8, 10.3], "r²SCAN+rVV10": [9.1, 9.8, 10.2], "optB88-vdW": [8.8, 9.5, 10.0], "RPBE": [7.7, 8.6, 9.2], "range": [1.5, 1.2, 1.1], "range_without_RPBE": [0.4, 0.3, 0.3]}}}, "in_rev-vdW-DF2": {"apart": {"SiC*": "C to 3 Ni and 1 Si; Si to 2 Ni and 1 Si", "C*": "C to 3 Ni and 1 Si", "Si*": "Si to 4 Ni and 1 Si"}, "along_the_path": {"before": {"eV_against_the_top_on_the_structures_mesh": -0.31, "parting_C1–Si2_Å": 1.92, "bonded": "C to 3 Ni and 1 Si; Si to 2 Ni and 1 Si"}, "top": {"eV_against_the_top_on_the_structures_mesh": 0.0, "parting_C1–Si2_Å": 2.8, "bonded": "C to 3 Ni and 1 Si; Si to 3 Ni and 1 Si"}, "after": {"eV_against_the_top_on_the_structures_mesh": -0.09, "parting_C1–Si2_Å": 3.64, "bonded": "C to 3 Ni and 1 Si; Si to 3 Ni and 3 Si"}}, "at_the_top": {"bonds_to_the_slab_Å": {"C1–Ni(s)": [1.8, 1.8, 2.04], "C1–Si(s)": [2.07], "Si2–Ni(s)": [2.29, 2.29, 2.79], "Si2–Si(s)": [2.56]}, "bader_charge_e": -0.5, "bader_charges_e": {"C1": -0.93, "Si2": 0.42}, "work_function_eV": {"clean": 4.95, "with_it": 5.1}, "d_band_centre_of_the_bonded_atoms_when_clean_eV": -1.59, "largest_move_of_a_slab_atom_Å": 0.66, "wavenumbers_cm-1": "60i 241 247 263 390 728", "structure_Å": "C1 0.00 0.00 0.39; Si2 1.91 2.01 0.77; Ni(s) -0.80 -0.85 -1.28; Si(s) 0.85 0.90 -1.27; Ni(s) -1.36 1.13 0.05; Ni(s) 1.20 -1.30 0.05; Ni(s) 2.42 2.55 -1.91; Ni(s) 3.02 0.50 -0.54; Ni(s) 0.34 3.04 -0.54"}}, "notes_on_the_results": {"doubts": ["SiC* moves an atom of the slab by 0.78 Å, so it doesn't simply lie on the face as that was cut.", "Si* moves an atom of the slab by 0.76 Å, so it doesn't simply lie on the face as that was cut."]}, "run_times": ["a search for a fragment's poses with the learned potential PET-MAD (74 atoms): 122 s on 16 vCPUs (Intel Xeon).", "a search for a step's saddles with the learned potential PET-MAD (74 atoms): 342 s on 16 vCPUs (AMD EPYC).", "rev-vdW-DF2 search for a saddle and its ends in our DFT code, with the learned potential PET-MAD choosing the steps (74 atoms): 190 s on 16 vCPUs (AMD EPYC).", "rev-vdW-DF2 relaxation of a slab in our DFT code (72 atoms): 23 s on 16 vCPUs (AMD EPYC).", "rev-vdW-DF2 single point on a slab in our DFT code, with a search for lower electronic states, 3 runs (72 to 74 atoms): 23 to 532 s each on 16 vCPUs (AMD EPYC, Intel Xeon).", "r²SCAN+rVV10 single point on a slab in our DFT code, with a search for lower electronic states, 2 runs (72 to 74 atoms): 95 to 119 s each on 16 vCPUs (AMD EPYC).", "optB88-vdW single point on a slab in our DFT code, with a search for lower electronic states, 2 runs (72 to 74 atoms): 31 to 35 s each on 16 vCPUs (AMD EPYC).", "RPBE single point on a slab in our DFT code, with a search for lower electronic states, 2 runs (72 to 74 atoms): 27 to 31 s each on 16 vCPUs (AMD EPYC).", "searches for saddles and their ends with a learned potential, and not DFT (74 atoms): 6 s on one shared H100.", "rev-vdW-DF2 force constants of an adsorbate by finite differences in our DFT code (74 atoms): 171 s on 16 vCPUs (Intel Xeon)."]}